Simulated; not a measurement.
{"formula": "KScO2", "space_group": "R-3m", "property": "phonon spectrum", "method": {"name": "harmonic phonons by finite displacements in r²SCAN", "program": "The DFT code for the forces and phonopy 4.13 for the interpolation, with our own scripts for the force constants and sums", "known_error": "In our tests of r²SCAN on insulators without moments, the highest optical frequency at Γ, without any longitudinal shift, was typically 1.3% from the measured one (91 crystals) and the entropy at 298 K 1.2% (62), with nine in ten within about 6 and 4%, but one soft polar mode was 30% too low."}, "notes": ["The force constants are from frozen waves at 8 distinct wavevectors, on a superlattice that is at least 12 Å across.", "The LO–TO splitting is from Born charges and ε∞ found by perturbation theory with r²SCAN.", "The optical frequencies at Γ are without the shift of the longitudinal modes.", "The sums over the modes are given whether or not the crystal survives to each temperature, and leave out anharmonicity and thermal expansion.", "An instability between the calculated wavevectors could be missed, as could a weak one to a uniform strain.", "The Debye temperature is that of a Debye spectrum with the same mean frequency, and can lie far from the usual one, which rests on the sound waves.", "The dispersion's lines are in the reciprocal axes of the conventional cell, and run from Γ up to the wave that doubles the primitive cell. A point with * is interpolated, which is least sure for the lowest branches, and can make a real mode imaginary. At ζ = 0 the longitudinal modes have their shift for that direction.", "Wavevectors q are in the reciprocal axes of the conventional cell.", "The remaining notes are on the crystal's structure and ground state.", "The gap in r²SCAN is typically 20 to 30% too narrow, by our tests."], "values": {"has_imaginary_modes": false, "highest_frequency_cm-1": 615, "optical_frequencies_at_gamma_cm-1": [128, 128, 237, 275, 275, 374, 374, 481, 534], "highest_longitudinal_frequency_at_gamma_cm-1": 615, "frequencies_at_zone_boundary_cm-1": {"q = (0, 0, 3/2)": [80, 80, 105, 105, 175, 228, 276, 276, 373, 373, 543, 613], "q = (0, 1/2, 1)": [126, 154, 176, 208, 243, 312, 338, 347, 370, 425, 461, 546], "q = (1/2, 0, 1/2)": [128, 169, 205, 207, 217, 324, 339, 346, 364, 430, 468, 536]}, "dispersion_cm-1": {"(ζ, 0, 0)": {"ζ = 0": [0, 0, 0, 128, 128, 237, 275, 374, 374, 481, 534, 614], "ζ = 3/8*": [123, 149, 195, 197, 233, 306, 319, 360, 369, 434, 447, 567], "ζ = 3/4": [112, 124, 163, 176, 217, 260, 299, 356, 368, 427, 502, 570], "ζ = 9/8*": [96, 110, 122, 145, 160, 222, 282, 366, 370, 395, 542, 586], "ζ = 3/2": [126, 154, 176, 208, 243, 312, 338, 347, 370, 425, 461, 546]}, "(ζ, ζ, 0)": {"ζ = 0": [0, 0, 0, 128, 128, 237, 275, 374, 374, 481, 534, 614], "ζ = 1/6*": [118, 124, 174, 193, 232, 278, 313, 348, 377, 447, 458, 584], "ζ = 1/4": [145, 158, 190, 225, 264, 332, 333, 340, 409, 411, 432, 541], "ζ = 1/3*": [162, 166, 176, 221, 322, 323, 344, 366, 368, 427, 436, 517], "ζ = 1/2": [126, 154, 176, 208, 243, 312, 338, 347, 370, 425, 461, 546]}, "(0, 0, ζ)": {"ζ = 0": [0, 0, 0, 128, 128, 275, 275, 301, 374, 374, 534, 615], "ζ = 3/8*": [26, 26, 54, 126, 126, 275, 275, 293, 374, 374, 535, 615], "ζ = 3/4*": [50, 50, 105, 119, 119, 274, 275, 275, 374, 374, 539, 614], "ζ = 9/8*": [70, 70, 111, 111, 150, 247, 276, 276, 373, 373, 542, 613], "ζ = 3/2": [80, 80, 105, 105, 175, 228, 276, 276, 373, 373, 543, 613]}}, "density_of_states": {"bin_width_cm-1": 40, "percent_of_modes": [0, 1, 4, 13, 12, 11, 4, 8, 13, 9, 9, 6, 2, 5, 4, 1]}, "mean_frequency_cm-1": 305, "mean_frequency_by_element_cm-1": {"K": 163, "Sc": 277, "O": 390}, "debye_temperature_of_the_mean_frequency_K": 585, "widest_gap_cm-1": 0, "zero_point_energy_meV_per_atom": 56.7, "vibrational_free_energy_meV_per_atom": {"50 K": 57, "100 K": 55, "200 K": 46, "298 K": 29, "600 K": -62, "1000 K": -239}, "vibrational_entropy_J_per_K_mol_atoms": {"50 K": 0.8, "100 K": 4.2, "200 K": 13.0, "298 K": 20.5, "600 K": 36.2, "1000 K": 48.5}, "isochoric_heat_capacity_J_per_K_mol_atoms": {"50 K": 2.3, "100 K": 8.4, "200 K": 16.8, "298 K": 20.5, "600 K": 23.7, "1000 K": 24.5}, "isochoric_specific_heat_at_298_K_J_per_g_K": 0.707, "mean_on_site_force_constant_N_per_m": {"K": 66, "Sc": 240, "O": 153}, "rms_displacement_along_one_axis_at_298_K_Å": {"K": 0.095, "Sc": 0.065, "O": 0.074}, "rms_displacement_along_one_axis_at_0_K_Å": {"K": 0.053, "Sc": 0.04, "O": 0.055}, "rms_displacement_by_axis_at_298_K_Å": {"K": {"c": 0.089, "perpendicular to c": 0.098}, "Sc": {"c": 0.07, "perpendicular to c": 0.062}, "O": {"c": 0.075, "perpendicular to c": 0.073}}}, "structure": {"cell": {"a": 3.213, "c": 18.314}, "sites": [["K", "3a", 0, 0, 0], ["Sc", "3b", 0, 0, 0.5], ["O", "6c", 0, 0, 0.226]], "relaxed_in": "r²SCAN", "starting_structure": "a calculated one from the Materials Project"}, "ground_state": {"method": "r²SCAN", "program": "dft", "energy_above_hull_meV_per_atom": 0, "magnetic_order": "none"}, "notes_on_the_results": {"notes": ["The zone's boundary is listed only where a wave doubles the cell. The softest mode there has 67% of its kinetic energy on Sc and 33% on O, and moves the atoms mostly perpendicular to c. Sc moves furthest.", "The spectrum has no gap wider than 6 cm⁻¹."]}, "run_times": {"this_property": ["r²SCAN single point, 34 runs: from 7 s (4 atoms, 256 k-points) to 40 s (16 atoms, 64 k-points) on 4 vCPUs (AMD EPYC), summing to 11 min.", "r²SCAN DFPT permittivity and Born charges with their ground state (4 atoms, 196 k-points, further k-points of its own for the field's response): 10 s on 4 vCPUs (AMD EPYC).", "phonopy, phonon spectrum and thermal properties from given force constants (4 atoms): 3 s on 4 vCPUs (AMD EPYC).", "phonopy, phonon density of states from given force constants (4 atoms): 2 s on 4 vCPUs (AMD EPYC).", "phonopy, phonon dispersion from given force constants (4 atoms): 2 s on 4 vCPUs (AMD EPYC).", "Together these used 47 vCPU-minutes."]}}